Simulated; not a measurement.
{"formula": "CsCoVF6", "space_group": "P-1", "property": "orbital make-up of the electronic states", "method": {"name": "r²SCAN+U (U = 2.3 eV on Co and 1 eV on V), with Löwdin's projections of the states", "program": "our DFT code", "known_error": "In our tests on eleven compounds of Cr to Ni, VASP's U, which acts on other orbitals than our DFT code's, gave the d states 1 to 9 points more of the valence edge, in one made the lowest empty state another band's, and moved the d states' centre up by up to 0.4 eV and the anion's p down by up to 0.6 in the five where those were compared, while another choice of orbitals often changes a share by 10 to 60% of itself."}, "notes": ["Our DFT code projects the states on free atoms' orbitals, made orthogonal by Löwdin's method, and our own script averages over energy, so counts and shares are approximate.", "A shell's centre is the mean energy of the middle 80% of its filled states, over all its element's atoms, and its marks are the means around their 10% and 90% points. Its count includes its share of the bonds, so a formally empty shell has one too.", "What a shell has below the lowest energy that is counted, as in the 2s bands of N, O and F, is left out, so its count can be short.", "Energies are from the valence-band top, and states are counted down to −12 eV, or −17 for Cs 5p. A shell may have gaps between its marks, so its centre is a mean and needn't be a level. Weight in a distant band can pull a mark far out, and the centre too.", "The U lowers the filled states of the shell that it acts on and raises the empty ones, so these figures depend on its size.", "The shares of the highest filled and the lowest empty state are means over any states that are degenerate with them. Those within 0.3 eV can differ, since a flatter band nearby can outweigh that state.", "The rest of the states lies in shells that aren't named, such as most elements' outer s, or in no orbital, as between the atoms. Most metals' empty p shells aren't projected on, so their neighbours' counts and shares take in part of that weight.", "The empty d shell of Cs isn't projected on, so the other atoms' shares take in part of that weight.", "These states are calculated without spin–orbit coupling, which would split Cs 5p.", "The remaining notes are on the crystal's structure and ground state.", "The crystal's structure is within 0.1 Å of space group C2/m.", "In our tests on five chlorides and bromides, the gap in r²SCAN with a U was up to 1.5 eV too narrow. We have tested no fluoride, whose gap may be several eV too narrow.", "r²SCAN+U can choose the wrong magnetic order, or give one to a crystal that really has none.", "With a U, an order of the d orbitals can distort a crystal far more than it really does."], "caution": "The crystal's structure or ground state is in some doubt; see the notes after the results.", "structure": {"cell": {"a": 7.337, "b": 7.37, "c": 7.373, "alpha": 61, "beta": 60.37, "gamma": 60.49}, "sites": [["Cs", "2i", 0.3744, 0.371, 0.375], ["Co", "1a", 0, 0, 0], ["Co", "1d", 0.5, 0, 0], ["V", "1b", 0, 0, 0.5], ["V", "1c", 0, 0.5, 0], ["F", "2i", 0.0547, 0.0832, 0.6724], ["F", "2i", 0.0586, 0.6714, 0.081], ["F", "2i", 0.0748, 0.6851, 0.6849], ["F", "2i", 0.3089, 0.3266, 0.9324], ["F", "2i", 0.3094, 0.9348, 0.3275], ["F", "2i", 0.3239, 0.9278, 0.9229]], "relaxed_in": "r²SCAN+U (U = 2.3 eV on Co and 1 eV on V)", "starting_structure": "a calculated one from the Alexandria database"}, "values": {"filled_shells": {"Cs 5p": {"electrons_per_atom": 6.0, "centre_eV": -7.6, "lower_mark_eV": -7.8, "upper_mark_eV": -6.9}, "Co 3d": {"electrons_per_atom": 7.1, "centre_eV": -2.7, "lower_mark_eV": -6.0, "upper_mark_eV": -0.7}, "V 3d": {"electrons_per_atom": 2.9, "centre_eV": -2.3, "lower_mark_eV": -6.3, "upper_mark_eV": 0.0}, "F 2p": {"electrons_per_atom": 5.7, "centre_eV": -4.78, "lower_mark_eV": -6.4, "upper_mark_eV": -3.3}}, "shares_within_0.3_eV_of_the_valence_band_top_percent": {"V 3d": 80, "F 2p": 17, "Co 3d": 2, "the rest": 2}, "shares_within_0.3_eV_of_the_conduction_band_bottom_percent": {"V 3d": 86, "F 2p": 11, "Co 3d": 1, "the rest": 2}, "shares_of_the_highest_filled_state_percent": {"V 3d": 75, "F 2p": 19, "Co 3d": 5, "the rest": 2}, "shares_of_the_lowest_empty_state_percent": {"V 3d": 86, "F 2p": 11, "Co 3d": 2, "the rest": 2}}, "ground_state": {"method": "r²SCAN+U", "program": "our DFT code", "energy_above_hull_meV_per_atom": 0, "magnetic_order": "ferrimagnetic", "kind_of_order_is_decided_in_this_method": false}, "notes_on_the_results": {"notes": ["The highest energy at which Cs 5p holds most of the states is −7.44 eV, and the next band begins 0.35 eV above that.", "The remaining notes are on the crystal's structure and ground state.", "The crystal's relaxation began in space group Imma with 18 atoms in the primitive cell, and didn't keep that symmetry.", "The magnetic order is undecided, since the lowest states are too close to rank with confidence. Its opposed Co and V moments are equal, as in an antiferromagnet, and it counts as ferrimagnetic only because no symmetry relates their sites.", "The electrons with a U may settle in several states, and this is the lowest that a search found in this cell."]}, "run_times": {"this_property": ["Our DFT code, r²SCAN+U single point with density of states (18 atoms, 4×4×4 k-mesh, 9×9×9 k-mesh for the density of states, spin-polarised): 3.1 min on 16 vCPUs (Intel Xeon)."]}}